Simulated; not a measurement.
{"formula": "K2Hg3Sn2S8", "space_group": "Aea2", "property": "relaxed structure and ground state", "method": {"name": "MS2", "program": "VASP 6.6.1", "in_general": "The crystal is relaxed with density functional theory in VASP, a plane-wave PAW code, using MS2, a meta-GGA functional, with spin. DFT starts from a learned potential's guess (PET-MAD or PET-OMat) where that lies near the starting structure, and from the starting structure too where the guess goes far. A few collinear magnetic orders are tried wherever a moment survives, and the relaxation keeps the starting symmetry unless such an order lowers it. All this is at 0 K, for perfectly ordered crystals, without zero-point energy, spin–orbit coupling, a Hubbard U or long-range dispersion forces. VASP gives the energies, forces and stresses, and our own optimiser moves the atoms and the cell, with the stress corrected for the finite cutoff. In our tests, runs on one structure settled in states up to 0.17 eV per atom apart, and volumes were up to 8% too small."}, "values": {"volume_Å3_per_atom": 28.21, "density_g_per_cm3": 4.61, "formation_energy_eV_per_atom": -0.594, "band_gap_eV": 1.67, "least_direct_gap_eV": 2.29, "magnetic_order": "none"}, "structure": {"cell": {"a": 19.737, "b": 10.026, "c": 8.553}, "sites": [["K", "8b", 0.1202, 0.2082, 0], ["Hg", "4a", 0, 0, 0.358], ["Hg", "8b", 0.2465, 0.4619, 0.1834], ["Sn", "8b", 0.134, 0.2145, 0.5029], ["S", "8b", 0.0298, 0.2272, 0.351], ["S", "8b", 0.127, 0.0136, 0.6583], ["S", "8b", 0.133, 0.4147, 0.661], ["S", "8b", 0.2308, 0.213, 0.3425]], "relaxed_in": "MS2", "starting_structure": "a measured one from the Crystallography Open Database", "before_relaxation": {"space_group": "Aea2", "cell": {"a": 19.563, "b": 9.853, "c": 8.467}, "sites": [["K", "8b", 0.1163, 0.2066, 0], ["Hg", "4a", 0, 0, 0.3543], ["Hg", "8b", 0.2452, 0.4607, 0.1953], ["Sn", "8b", 0.1332, 0.215, 0.5071], ["S", "8b", 0.0308, 0.2302, 0.3483], ["S", "8b", 0.125, 0.0108, 0.6609], ["S", "8b", 0.1328, 0.4167, 0.665], ["S", "8b", 0.233, 0.2126, 0.3537]]}}, "measured": ["Measured at an unlisted temperature: a = 19.563 Å, b = 9.853 Å and c = 8.467 Å (Liao et al., Journal of the American Chemical Society, 2003; COD 4114010). The relaxed volume is 3.7% larger. In the measured cell, the relaxed fractional coordinates put every atom within 0.09 Å of its measured place."], "notes_on_the_results": {"notes": ["Relaxed K₂Hg₃Sn₂S₈: space group Aea2, 30 atoms in the primitive cell, 28.21 Å³ per atom, 4.61 g/cm³", "Neighbours: K has 8 S at 3.23 to 3.65 Å [KS₈ triangular dodecahedron]. Hg1 has 4 S (2 at 2.35 and 2 at 3.23 Å, the nearest two 177° apart) [HgS₄, with angles of 86, 92, 117 and 177°; 2 more S at 3.59 Å]. Hg2 has 4 S (2 at 2.42 to 2.43 and 2 at 2.86 to 2.90 Å, the nearest two 170° apart) [HgS₄, with angles of 88 to 170°]. Sn has 4 S (1 at 2.35, 2 at 2.42 and 1 at 2.44 Å) [SnS₄ tetrahedron, angles 104 to 113°]. S1 and S2 have 1 Hg at 2.35 to 2.42 Å, 1 Sn at 2.42 to 2.44 Å (Hg–S–Sn 98 to 100°) and 2 K at 3.29 to 3.52 Å. S3 has 1 Sn at 2.42 Å, 2 Hg at 2.43 and 3.23 Å and 2 K at 3.26 and 3.57 Å. S4 has 1 Sn at 2.35 Å, 2 Hg at 2.86 and 2.90 Å and 2 K at 3.23 and 3.65 Å. The shortest Hg–Sn distance is 3.63 Å and K–Hg 3.89 Å.", "Formation energy: −0.594 eV per atom, from bcc K (space group Im-3m), solid Hg (space group R-3m), white Sn (space group I4_1/amd; MS2 puts this form 43 meV per atom lower than grey Sn) and orthorhombic S₈ (space group Fddd).", "Magnetism: no moments survive from a start with parallel spins.", "Band gap (MS2): 1.67 eV, indirect, from the zone-boundary point k = (0, 1, 0) to Γ. The least direct gap is 2.29 eV, at Γ. Here k is in the reciprocal axes of the conventional cell."]}, "run_times": {"this_calculation": ["VASP, MS2 single point, 2 runs (30 atoms): 10 min (9 k-points, spin-polarised, light settings) and 18 min (30 k-points) on 16 vCPUs.", "The learned potential PET-OMat, finite-difference Hessian to precondition DFT's relaxation (30 atoms): 13 s on 4 vCPUs (AMD EPYC).", "VASP, MS2 relaxation (30 atoms, 9 k-points, 3 steps): 25 min on 16 vCPUs (Intel Xeon).", "VASP, MS2 single point with band energies (30 atoms, 16 k-points, bands at 43 k-points): 36 min on 16 vCPUs (AMD EPYC).", "Together these used 24 vCPU-hours."]}}